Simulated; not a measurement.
{"formula": "Ag2HgHF6", "space_group": "Pc", "property": "electric field gradients and quadrupole couplings", "method": {"name": "r²SCAN", "program": "dft", "known_error": "In our tests on 74 crystals, none a known magnet or with a U, 83 quadrupole couplings lay typically 10% from the measured ones, but small ones can be far off, and in four salts with nearly degenerate d orbitals Fe's Mössbauer splittings were mostly 1.6 to 3 times too large."}, "notes": ["The gradients are for atoms at rest. Vzz is the tensor's principal value of largest size. A coupling is the size of eQVzz/h, for the isotope's tabulated quadrupole moment Q (Stone, IAEA, INDC(NDS)-0833, 2021). A site's number counts its element's sites in the structure's order. The gradients are calculated with harder PAW data than usual, which can change the gradients at elements other than Hg by about a tenth.", "Spin–orbit coupling is left out, which can move the gradients at and beside Hg. In our tests it moved some heavy elements' by next to nothing, and Bi's in Bi₂Se₃ by over half.", "The gradients are those of the magnetic state, whose order, uneven filling of the orbitals or slight distortion can give a site a gradient or an asymmetry that the structure's symmetry forbids. Where it makes a site's atoms differ, the largest is given. An NQR line leaves out the hyperfine field of that order, which would split it.", "Our tests had no ²H.", "The remaining notes are on the crystal's structure and ground state.", "r²SCAN can choose the wrong magnetic order, or give one to a crystal that really has none."], "caution": "Some of these results are doubtful; see the notes after them.", "values": {"sites": {"Ag1": {"Vzz_1e21_V_per_m2": -3.25, "asymmetry": 0.3}, "Ag2": {"Vzz_1e21_V_per_m2": -10.5, "asymmetry": 0.4}, "H": {"Vzz_1e21_V_per_m2": 1.72, "asymmetry": 0.04, "isotope": "2H", "quadrupole_coupling_size_MHz": 0.119, "highest_NQR_line_MHz": 0.09}, "F1": {"Vzz_1e21_V_per_m2": -10.4, "asymmetry": 1.0}, "F2": {"Vzz_1e21_V_per_m2": 16.0, "asymmetry": 0.19}, "F3": {"Vzz_1e21_V_per_m2": -7.16, "asymmetry": 0.47}, "F4": {"Vzz_1e21_V_per_m2": 10.6, "asymmetry": 0.74}, "F5": {"Vzz_1e21_V_per_m2": -11.0, "asymmetry": 0.84}, "F6": {"Vzz_1e21_V_per_m2": 13.7, "asymmetry": 0.53}}}, "structure": {"cell": {"a": 6.123, "b": 4.549, "c": 11.835, "beta": 117.69}, "sites": [["Ag", "2a", 0, 0.2068, 0], ["Ag", "2a", 0.3512, 0.2643, 0.3731], ["Hg", "2a", 0.6672, 0.2738, 0.1904], ["H", "2a", 0.1576, 0.2623, 0.6915], ["F", "2a", 0.0334, 0.464, 0.3658], ["F", "2a", 0.0569, 0.0803, 0.6855], ["F", "2a", 0.295, 0.4991, 0.7032], ["F", "2a", 0.362, 0.0137, 0.5254], ["F", "2a", 0.6446, 0.0572, 0.3433], ["F", "2a", 0.706, 0.4527, 0.0399]], "relaxed_in": "r²SCAN", "starting_structure": "a calculated one from the Alexandria database"}, "ground_state": {"method": "r²SCAN", "program": "dft", "energy_above_hull_meV_per_atom": 66, "magnetic_order": "antiferromagnetic", "kind_of_order_is_decided_in_this_method": false}, "notes_on_the_results": {"notes": ["Where the asymmetry is near 1, Vzz's sign and axis say little.", "The remaining notes are on the crystal's structure and ground state.", "The crystal's relaxation began in space group P2_1/c with 20 atoms in the primitive cell, and didn't keep that symmetry.", "Against the structure on which the magnetic orders were first compared, the lowest one's relaxation strains the crystal by up to 2.1% and shifts atoms by up to 0.20 Å.", "Without a U, the gap in r²SCAN of a compound with moments on an open d shell can be several times too narrow."]}, "run_times": {"this_property": ["r²SCAN single point with electric field gradients (40 atoms, 160 k-points, spin-polarised, 800 eV cutoff): 27 min on 16 vCPUs (Intel Xeon)."]}}